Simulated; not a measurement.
{"formula": "Ba3Si2B6O16", "space_group": "P-1", "property": "orbital make-up of the electronic states", "method": {"name": "r²SCAN, with Löwdin's projections of the states", "program": "our DFT code", "known_error": "In our tests on 61 crystals, our DFT code and VASP agreed within 0.05 eV on a centre and 1 point on a share nine times in ten, but another choice of orbitals often changes a share by 10 to 60% of itself, and typically moves a centre by 0.1 eV, or by 0.3 for an early metal's d and 0.7 for a metal's p."}, "notes": ["Our DFT code projects the states on free atoms' orbitals, made orthogonal by Löwdin's method, and our own script averages over energy, so counts and shares are approximate.", "A shell's centre is the mean energy of the middle 80% of its filled states, over all its element's atoms, and its marks are the means around their 10% and 90% points. Its count includes its share of the bonds, so a formally empty shell has one too.", "What a shell has below the lowest energy that is counted, as in the 2s bands of N, O and F, is left out, so its count can be short.", "Energies are from the valence-band top, and states are counted down to −12 eV, or −17 for Ba 5p. A shell may have gaps between its marks, so its centre is a mean and needn't be a level. Weight in a distant band can pull a mark far out, and the centre too.", "The shares of the highest filled and the lowest empty state are means over any states that are degenerate with them. Those within 0.3 eV can differ, since a flatter band nearby can outweigh that state.", "The empty d shell of Ba is projected on for the shares, and not for the counts.", "The d shell of Ba is wide enough to take in part of the neighbours' states, so its weight in the filled states can be too high.", "These states are calculated without spin–orbit coupling, which would split Ba 5p.", "The remaining notes are on the crystal's structure and ground state.", "The gap in r²SCAN is typically 20 to 30% too narrow, by our tests."], "caution": "Some of these results are doubtful; see the notes after them.", "structure": {"cell": {"a": 5.032, "b": 7.573, "c": 8.547, "alpha": 77.18, "beta": 77.73, "gamma": 87.36}, "sites": [["Ba", "1a", 0, 0, 0], ["Ba", "2i", 0.121, 0.5799, 0.7342], ["Si", "2i", 0.2594, 0.174, 0.5595], ["B", "2i", 0.3162, 0.7597, 0.296], ["B", "2i", 0.4688, 0.3046, 0.9755], ["B", "2i", 0.4784, 0.0914, 0.253], ["O", "2i", 0.028, 0.7263, 0.3884], ["O", "2i", 0.2001, 0.3242, 0.9944], ["O", "2i", 0.2789, 0.9723, 0.6723], ["O", "2i", 0.2847, 0.1785, 0.3665], ["O", "2i", 0.3555, 0.639, 0.1784], ["O", "2i", 0.3648, 0.9451, 0.2051], ["O", "2i", 0.4043, 0.7718, 0.8955], ["O", "2i", 0.4978, 0.7057, 0.415]], "relaxed_in": "r²SCAN", "starting_structure": "a measured one from the Crystallography Open Database"}, "values": {"filled_shells": {"Ba 5p": {"electrons_per_atom": 5.9, "centre_eV": -10.2, "lower_mark_eV": -10.4, "upper_mark_eV": -8.7}, "Si 3p": {"electrons_per_atom": 1.0, "centre_eV": -5.13, "lower_mark_eV": -7.9, "upper_mark_eV": -2.2}, "B 2p": {"electrons_per_atom": 1.1, "centre_eV": -5.4, "lower_mark_eV": -7.9, "upper_mark_eV": -2.6}, "O 2p": {"electrons_per_atom": 5.1, "centre_eV": -3.05, "lower_mark_eV": -7.3, "upper_mark_eV": -0.7}}, "shares_within_0.3_eV_of_the_valence_band_top_percent": {"O 2p": 94, "Ba 5d": 3, "the rest": 3}, "shares_within_0.3_eV_of_the_conduction_band_bottom_percent": {"Ba 5d": 31, "O 2p": 6, "B 2p": 3, "Si 3p": 1, "the rest": 58}, "shares_of_the_highest_filled_state_percent": {"O 2p": 95, "Ba 5d": 1, "the rest": 3}, "shares_of_the_lowest_empty_state_percent": {"Ba 5d": 18, "O 2p": 3, "B 2p": 3, "the rest": 76}}, "ground_state": {"method": "r²SCAN", "program": "our DFT code", "energy_above_hull_meV_per_atom": 0, "magnetic_order": "none"}, "notes_on_the_results": {"notes": ["The highest energy at which Ba 5p holds most of the states is −9.95 eV, and the next band begins 0.45 eV above that.", "The rest of the states lies in shells that aren't named, such as most elements' outer s, or in no orbital, as between the atoms. At the conduction-band bottom it is so large that the named shells are a poor description. Most metals' empty p shells aren't projected on, so their neighbours' counts and shares take in part of that weight."]}, "run_times": {"this_property": ["Our DFT code, r²SCAN single point with density of states, 2 runs (27 atoms, 60 k-points, 616-point k-mesh for the density of states): 43 s to 1.7 min each on 16 vCPUs.", "Of these, the runs added for the analysis of the shells used 27 vCPU-minutes.", "Of these, the runs added for the analysis of the band edges used 11 vCPU-minutes."]}}